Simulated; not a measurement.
{"material": "amorphous SiO₂/largely crystalline HfO₂ with an oxide layer of 50% Al and 50% In", "family": "dipole layers between amorphous silica and largely crystalline hafnia", "design": {"dopant": "Al", "codopant": "In", "share": 50}, "added_cations_1e14_per_cm2": {"Al": 3.63, "In": 3.63}, "method": "Learned potentials made this structure. NEP89 quenched the two films, and PET-MAD relaxed them, and then, with every mass set to 25 u, melted the middle of the stack at 5000 K, held it at 3200 K for 4.5 ps, cooled it to 1400 K in 9 ps and then to 100 K, and relaxed it. r²SCAN at 500 eV (PAW, Γ point, dipole correction) then relaxed it for up to 12 steps, towards 0.12 eV/Å. Atoms tagged 0 stayed where the potentials put them, and those tagged 2 moved as one body. The undoped stacks' and crystalline oxides' values were calculated beforehand in the DFT code, with the same PAW files. A threshold shift is the vacuum step of a blank, which is the same stack with a layer of HfO₂, less this stack's.", "check_against_measurements": "This method missed its check: for six elements, differences between mean shifts were 0.32 V off, where 0.25 was allowed and predicting no change gives 0.44. That supports a large change's direction, and not its size. The other quantities are unchecked. Measured with Al alone, in other stacks: +40 mV for each 10¹⁴/cm² (Suarez-Segovia et al., IEEE Electron Device Letters), and +0.12 V for 0.56 nm of its oxide (Zheng et al., IEEE Transactions on Electron Devices, 2022). No measured shift was compared for In.", "limits": "There is no silicon channel, gate metal or fixed charge, and the layer was put at the interface by hand. The potentials have no explicit long-range electrostatics. PET-MAD's energies favour large dipoles more than r²SCAN's do, so it probably exaggerates differences between layers. The slab's free faces can set its gap. The melt's height is fixed by an assumed volume for each oxide, which the added thickness mostly repeats.", "note": "This is one small glass. Its step scatters from glass to glass by 0.6 to 1.2 V, depending on the layer, so only the mean of many is a prediction. A state's shares are as the DFT code divides it among the atoms, and another division would give other shares.", "zero_of_the_shifts": "The blank only adds HfO₂ to HfO₂, which should shift nothing, yet its vacuum step lies 0.26 ± 0.05 V from that of the stack with no layer, for an unknown cause. So the zero of these shifts is unsure by about that much, and those from the blank were mostly more negative than the measured ones.", "threshold_shift_of_all_cells_V": {"mean": 0.037, "standard_error": 0.075, "cells": 128, "mean_from_the_stack_with_no_layer": 0.302}, "r2SCAN": {"vacuum_step_hafnia_less_silica_eV": -2.053, "slab_gap_eV": 3.352, "highest_filled_state_shares": {"O": 0.94, "Si": 0.02, "Hf": 0.03, "In": 0.01, "Al": 0.0}, "lowest_empty_state_shares": {"O": 0.4, "Si": 0.0, "Hf": 0.58, "In": 0.01, "Al": 0.01}, "threshold_shift_V": 0.787, "largest_force_left_eV_per_angstrom": 0.222, "dopants": {"Al": {"effective_coordination_number": 4.77, "oxygen_bond_angstrom": 1.846, "share_of_its_oxygens_on_Si": 0.37, "share_of_its_oxygens_on_Hf": 0.74}, "In": {"effective_coordination_number": 5.0, "oxygen_bond_angstrom": 2.112, "share_of_its_oxygens_on_Si": 0.5, "share_of_its_oxygens_on_Hf": 0.7}}, "Si_O_Si_bridges": 40, "oxygens_on_one_Si": 16, "O_O_bonds": 0}, "structure_from_the_learned_potentials": {"cell_angstrom": [10.5, 10.5, 29.0], "elements": "O O Si O O O O O O Si Si O Si Si Si O O O Si O O O Si O O O Si Si O O Si O O O Si O Si O O Si O O O O O Si O Si O Si Si O O Si Si Si O O O O O Si O O O O Si Si O O O O Hf O O Hf Hf O O Hf O O O Hf O O O O O O O O O Hf O O O Hf Hf O O Hf O Hf O O Hf O Hf O Hf O O O Hf O Hf Hf O O O O O Hf Hf O Hf Hf Hf Hf O O O O O O Hf O O O O Hf O O In O O O Al O O O O O O Al Al Al In O O O In In", "tags": "01111011100000101111101111100001011011100010001001100011011011101101010121122121111122211211222211222111122221212111122222112112111111221122222211111111111111111111", "positions_angstrom": [[4.499, 5.243, 8.264], [1.896, 2.57, 10.061], [5.718, 6.66, 15.907], [7.124, 7.458, 15.739], [5.305, 9.355, 11.712], [5.368, 9.921, 8.094], [6.262, 4.01, 12.832], [9.023, 2.488, 12.36], [9.346, 4.921, 11.292], [0.792, 3.009, 8.915], [7.914, 2.068, 6.64], [8.447, 5.785, 8.774], [2.76, 0.124, 5.9], [0.438, 2.083, 6.13], [8.441, 6.058, 10.395], [2.792, 8.955, 5.487], [0.916, 6.454, 12.205], [8.962, 7.51, 10.8], [0.428, 10.423, 13.06], [6.986, 5.872, 11.038], [2.124, 1.507, 15.362], [0.823, 3.657, 5.745], [4.214, 8.46, 10.949], [6.081, 0.871, 10.115], [7.828, 9.8, 11.395], [7.39, 3.403, 10.481], [1.684, 2.324, 11.685], [3.788, 9.513, 8.288], [1.086, 4.467, 8.196], [6.609, 2.054, 5.635], [2.963, 7.455, 6.318], [4.868, 7.212, 10.114], [4.731, 3.863, 6.01], [0.973, 3.594, 12.277], [4.246, 5.722, 9.789], [4.02, 1.155, 5.482], [2.474, 6.337, 11.942], [1.636, 9.842, 13.989], [8.234, 8.016, 13.397], [8.201, 5.135, 7.317], [9.337, 1.757, 5.887], [6.716, 5.608, 6.748], [6.947, 2.049, 15.586], [8.079, 3.522, 7.344], [2.84, 0.066, 7.519], [6.01, 0.874, 8.51], [4.897, 4.484, 10.617], [5.057, 2.26, 6.168], [9.622, 5.495, 6.546], [8.93, 3.272, 10.994], [6.386, 0.064, 11.512], [3.342, 8.028, 7.795], [1.396, 0.926, 5.44], [5.08, 5.308, 6.735], [3.278, 1.465, 14.137], [6.35, 4.378, 11.293], [7.493, 1.018, 7.831], [0.845, 0.948, 11.898], [3.132, 5.294, 12.962], [1.676, 6.366, 6.334], [3.216, 7.848, 12.114], [8.025, 8.549, 14.929], [9.866, 2.923, 9.722], [4.261, 6.503, 5.937], [3.474, 9.451, 9.885], [10.196, 9.239, 12.293], [0.707, 5.04, 6.684], [8.761, 8.614, 11.971], [0.707, 1.94, 7.712], [2.74, 5.875, 10.372], [5.08, 1.998, 7.781], [6.392, 1.056, 12.75], [9.052, 4.776, 22.021], [4.966, 9.11, 16.335], [4.245, 2.618, 14.871], [3.801, 2.189, 23.127], [7.301, 2.19, 23.129], [5.24, 2.108, 19.636], [5.55, 6.138, 23.502], [0.406, 1.238, 19.35], [7.775, 2.716, 18.406], [7.619, 5.094, 17.811], [2.132, 9.409, 16.403], [7.133, 1.152, 19.4], [0.297, 8.913, 21.745], [9.053, 3.334, 23.551], [3.8, 8.912, 21.742], [5.51, 7.52, 19.901], [4.164, 1.103, 17.242], [3.804, 6.19, 21.543], [9.028, 0.175, 19.68], [5.327, 6.756, 17.526], [7.295, 8.911, 21.744], [9.045, 10.025, 22.028], [7.298, 6.192, 21.543], [9.046, 0.89, 23.501], [1.952, 7.076, 15.123], [5.636, 0.403, 15.758], [5.548, 10.028, 22.031], [7.305, 3.662, 21.735], [2.05, 3.331, 23.544], [0.557, 6.232, 19.354], [5.354, 4.968, 19.875], [3.186, 8.523, 14.876], [10.232, 2.949, 19.023], [0.301, 6.192, 21.542], [5.553, 4.778, 22.02], [5.549, 0.893, 23.508], [0.297, 7.435, 23.131], [9.035, 5.275, 19.912], [3.799, 7.436, 23.131], [10.382, 8.028, 18.723], [9.045, 8.58, 23.556], [10.378, 5.06, 14.488], [1.702, 8.791, 18.271], [3.743, 8.933, 18.671], [5.778, 8.75, 18.205], [0.299, 2.189, 23.125], [2.048, 6.136, 23.498], [3.803, 3.66, 21.733], [2.049, 0.89, 23.498], [0.297, 0.941, 21.542], [7.644, 7.978, 18.624], [7.075, 6.226, 19.381], [7.295, 7.436, 23.132], [0.306, 0.197, 17.513], [1.043, 5.523, 15.982], [2.048, 10.023, 22.026], [3.824, 0.545, 19.234], [3.674, 6.8, 19.494], [5.64, 10.168, 19.857], [4.443, 3.672, 17.487], [1.932, 10.266, 19.805], [6.95, 10.476, 17.677], [3.806, 0.941, 21.544], [2.048, 8.579, 23.554], [3.898, 3.588, 19.362], [2.348, 4.969, 19.848], [7.296, 0.942, 21.545], [0.301, 3.661, 21.731], [5.546, 8.583, 23.56], [2.052, 4.775, 22.02], [9.049, 6.138, 23.5], [5.551, 3.336, 23.546], [6.493, 3.603, 16.887], [3.012, 1.963, 12.627], [2.206, 4.032, 16.242], [2.111, 6.756, 17.884], [3.277, 2.666, 16.454], [9.352, 8.794, 15.838], [10.358, 5.236, 17.68], [5.903, 5.073, 15.532], [7.231, 9.984, 14.842], [2.013, 7.619, 20.145], [10.086, 0.607, 14.346], [0.956, 0.111, 15.663], [0.142, 5.015, 12.78], [9.062, 4.146, 18.451], [8.063, 1.498, 13.872], [2.467, 2.142, 19.153], [4.636, 7.078, 14.784], [4.132, 0.089, 14.351], [8.994, 9.358, 17.8], [4.673, 4.571, 13.937]]}, "structure_after_r2SCAN": {"cell_angstrom": [10.5, 10.5, 29.0], "elements": "O O Si O O O O O O Si Si O Si Si Si O O O Si O O O Si O O O Si Si O O Si O O O Si O Si O O Si O O O O O Si O Si O Si Si O O Si Si Si O O O O O Si O O O O Si Si O O O O Hf O O Hf Hf O O Hf O O O Hf O O O O O O O O O Hf O O O Hf Hf O O Hf O Hf O O Hf O Hf O Hf O O O Hf O Hf Hf O O O O O Hf Hf O Hf Hf Hf Hf O O O O O O Hf O O O O Hf O O In O O O Al O O O O O O Al Al Al In O O O In In", "tags": "01111011100000101111101111100001011011100010001001100011011011101101010121122121111122211211222211222111122221212111122222112112111111221122222211111111111111111111", "positions_angstrom": [[4.499, 5.243, 8.264], [2.032, 2.671, 9.91], [6.009, 6.76, 15.528], [7.408, 7.572, 15.41], [5.445, 9.348, 11.671], [5.368, 9.921, 8.094], [6.174, 4.033, 12.805], [9.127, 2.61, 12.262], [9.382, 5.019, 11.208], [0.792, 3.009, 8.915], [7.914, 2.068, 6.64], [8.447, 5.785, 8.774], [2.76, 0.124, 5.9], [0.438, 2.083, 6.13], [8.438, 6.142, 10.347], [2.792, 8.955, 5.487], [0.919, 6.607, 12.026], [8.983, 7.629, 10.535], [0.623, 10.502, 12.737], [7.031, 5.962, 11.093], [2.35, 1.612, 15.112], [0.823, 3.657, 5.745], [4.321, 8.507, 10.893], [6.086, 0.923, 10.125], [7.943, 9.944, 11.316], [7.391, 3.508, 10.462], [1.815, 2.479, 11.514], [3.788, 9.513, 8.288], [1.086, 4.467, 8.196], [6.609, 2.054, 5.635], [2.963, 7.455, 6.318], [4.954, 7.273, 10.048], [4.731, 3.863, 6.01], [1.036, 3.723, 12.055], [4.275, 5.801, 9.748], [4.02, 1.155, 5.482], [2.486, 6.454, 11.842], [1.832, 9.918, 13.626], [8.531, 8.01, 13.106], [8.201, 5.135, 7.317], [9.337, 1.757, 5.887], [6.716, 5.608, 6.748], [7.267, 2.102, 15.316], [8.079, 3.522, 7.344], [2.84, 0.066, 7.519], [6.01, 0.874, 8.51], [4.912, 4.593, 10.602], [5.057, 2.26, 6.168], [9.622, 5.495, 6.546], [8.942, 3.381, 10.912], [6.463, 0.106, 11.485], [3.342, 8.028, 7.795], [1.396, 0.926, 5.44], [5.08, 5.308, 6.735], [3.456, 1.54, 13.862], [6.348, 4.471, 11.308], [7.493, 1.018, 7.831], [1.009, 1.084, 11.639], [3.114, 5.377, 12.822], [1.676, 6.366, 6.334], [3.319, 7.936, 12.088], [8.386, 8.594, 14.615], [9.873, 2.936, 9.685], [4.261, 6.503, 5.937], [3.507, 9.493, 9.893], [10.366, 9.377, 11.913], [0.707, 5.04, 6.684], [8.926, 8.723, 11.71], [0.707, 1.94, 7.712], [2.767, 6.051, 10.271], [5.08, 1.998, 7.781], [6.474, 1.021, 12.809], [9.449, 5.011, 21.538], [5.368, 9.266, 15.81], [4.595, 2.47, 14.618], [4.198, 2.424, 22.643], [7.698, 2.425, 22.645], [5.632, 2.275, 19.179], [5.947, 6.373, 23.018], [0.755, 1.386, 18.863], [8.202, 2.885, 17.974], [8.041, 5.26, 17.35], [2.486, 9.51, 15.975], [7.538, 1.311, 18.926], [0.694, 9.147, 21.262], [9.45, 3.568, 23.067], [4.197, 9.146, 21.259], [5.918, 7.726, 19.434], [4.652, 1.135, 16.796], [4.202, 6.425, 21.06], [9.446, 0.357, 19.283], [5.617, 6.916, 17.135], [7.692, 9.145, 21.26], [9.442, 10.259, 21.545], [7.696, 6.426, 21.06], [9.443, 1.125, 23.017], [2.119, 7.249, 14.668], [5.881, 0.556, 15.062], [5.945, 10.263, 21.548], [7.702, 3.896, 21.251], [2.447, 3.566, 23.061], [0.964, 6.393, 18.891], [5.733, 5.16, 19.39], [3.465, 8.594, 14.395], [10.642, 3.122, 18.614], [0.698, 6.427, 21.058], [5.95, 5.013, 21.536], [5.946, 1.128, 23.024], [0.694, 7.67, 22.648], [9.441, 5.464, 19.441], [4.196, 7.671, 22.648], [10.767, 8.181, 18.309], [9.442, 8.814, 23.072], [10.588, 5.1, 14.306], [2.085, 8.948, 17.834], [4.14, 9.111, 18.186], [6.18, 8.944, 17.687], [0.696, 2.423, 22.642], [2.446, 6.371, 23.014], [4.2, 3.895, 21.25], [2.446, 1.124, 23.015], [0.694, 1.176, 21.058], [8.02, 8.095, 18.141], [7.466, 6.389, 18.906], [7.692, 7.67, 22.649], [0.63, 0.29, 17.083], [1.479, 5.63, 15.549], [2.446, 10.258, 21.543], [4.242, 0.694, 18.716], [4.116, 6.99, 18.994], [6.027, 10.349, 19.371], [4.851, 3.79, 17.076], [2.34, 10.522, 19.331], [7.484, 10.571, 17.31], [4.204, 1.176, 21.06], [2.446, 8.814, 23.07], [4.303, 3.749, 18.922], [2.738, 5.13, 19.383], [7.693, 1.176, 21.061], [0.698, 3.896, 21.248], [5.943, 8.817, 23.077], [2.45, 5.01, 21.536], [9.446, 6.373, 23.016], [5.948, 3.57, 23.063], [6.894, 3.745, 16.468], [3.149, 2.18, 12.428], [2.899, 4.247, 15.528], [2.486, 6.919, 17.396], [3.609, 2.685, 16.236], [9.755, 8.777, 15.458], [10.828, 5.327, 17.248], [6.213, 5.194, 15.19], [7.664, 10.054, 14.519], [2.43, 7.801, 19.651], [10.353, 0.675, 14.066], [1.241, 0.158, 15.291], [0.211, 5.128, 12.586], [9.471, 4.307, 17.999], [8.393, 1.492, 13.708], [2.897, 2.339, 18.24], [4.852, 7.105, 14.453], [4.212, 0.102, 13.886], [9.371, 9.474, 17.376], [4.574, 4.632, 13.959]]}, "run_times": ["melt and quench of 2 cells with the learned potential PET-MAD, 64 runs (164 atoms): 1,983 to 5,738 s each on 4 vCPUs (AMD EPYC, Intel Xeon).", "r²SCAN relaxation, 128 runs (164 atoms): 97 to 1,461 s each on 16 vCPUs (AMD EPYC, Intel Xeon).", "HSE06 single point, 4 runs (164 atoms): 412 to 609 s each on 16 vCPUs (AMD EPYC)."]}